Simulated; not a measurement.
{"formula": "C6H2Cl3NO2", "space_group": "P-1", "property": "orbital make-up of the electronic states", "method": {"name": "r²SCAN+rVV10, with Löwdin's projections of the states", "program": "our DFT code", "known_error": "In our tests on 61 crystals, our DFT code and VASP agreed within 0.05 eV on a centre and 1 point on a share nine times in ten, but another choice of orbitals often changes a share by 10 to 60% of itself, and typically moves a centre by 0.1 eV, or by 0.3 for an early metal's d and 0.7 for a metal's p."}, "notes": ["Our DFT code projects the states on free atoms' orbitals, made orthogonal by Löwdin's method, and our own script averages over energy, so counts and shares are approximate.", "A shell's centre is the mean energy of the middle 80% of its filled states, over all its element's atoms, and its marks are the means around their 10% and 90% points. Its count includes its share of the bonds, so a formally empty shell has one too.", "What a shell has below the lowest energy that is counted, as in the 2s bands of N, O and F, is left out, so its count can be short.", "Energies are from the valence-band top, and states are counted down to −12 eV. A shell may have gaps between its marks, so its centre is a mean and needn't be a level. Weight in a distant band can pull a mark far out, and the centre too.", "The shares of the highest filled and the lowest empty state are means over any states that are degenerate with them. Those within 0.3 eV can differ, since a flatter band nearby can outweigh that state.", "The rest of the states lies in shells that aren't named, such as most elements' outer s, or in no orbital, as between the atoms.", "The remaining notes are on the crystal's structure and ground state.", "In a crystal of molecules, the gap in r²SCAN+rVV10 was typically 35 to 45% narrower than by G₀W₀ in our tests."], "structure": {"cell": {"a": 7.329, "b": 7.666, "c": 14.233, "alpha": 84.88, "beta": 78.54, "gamma": 82.37}, "sites": [["C", "2i", 0.0286, 0.2492, 0.4891], ["C", "2i", 0.0709, 0.5305, 0.6613], ["C", "2i", 0.1146, 0.3984, 0.3319], ["C", "2i", 0.1636, 0.2889, 0.4081], ["C", "2i", 0.1585, 0.6776, 0.5079], ["C", "2i", 0.209, 0.5664, 0.5829], ["C", "2i", 0.2029, 0.0606, 0.9405], ["C", "2i", 0.2213, 0.1027, 0.0306], ["C", "2i", 0.2551, 0.8874, 0.9165], ["C", "2i", 0.291, 0.9745, 0.0954], ["C", "2i", 0.326, 0.7567, 0.9777], ["C", "2i", 0.3447, 0.8016, 0.067], ["H", "2i", 0.1494, 0.1599, 0.8906], ["H", "2i", 0.2185, 0.4301, 0.2696], ["H", "2i", 0.3522, 0.5077, 0.5806], ["H", "2i", 0.3666, 0.6236, 0.9558], ["O", "2i", 0.0033, 0.3842, 0.8105], ["O", "2i", 0.155, 0.9502, 0.7723], ["O", "2i", 0.2823, 0.33, 0.7262], ["O", "2i", 0.2992, 0.6901, 0.7985], ["N", "2i", 0.1233, 0.4066, 0.7383], ["N", "2i", 0.2353, 0.8393, 0.8221], ["Cl", "2i", 0.0898, 0.1158, 0.5831], ["Cl", "2i", 0.1552, 0.3161, 0.0631], ["Cl", "2i", 0.3129, 0.0271, 0.2061], ["Cl", "2i", 0.3285, 0.7225, 0.4101], ["Cl", "2i", 0.3947, 0.2051, 0.4027], ["Cl", "2i", 0.4429, 0.6442, 0.1414]], "relaxed_in": "r²SCAN+rVV10", "starting_structure": "a measured one from the Crystallography Open Database"}, "values": {"filled_shells": {"C 2p": {"electrons_per_atom": 2.6, "centre_eV": -4.98, "lower_mark_eV": -9.6, "upper_mark_eV": -0.6}, "H 1s": {"electrons_per_atom": 0.7, "centre_eV": -5.8, "lower_mark_eV": -9.8, "upper_mark_eV": -3.8}, "O 2p": {"electrons_per_atom": 4.4, "centre_eV": -3.18, "lower_mark_eV": -8.1, "upper_mark_eV": -0.9}, "N 2p": {"electrons_per_atom": 2.0, "centre_eV": -7.58, "lower_mark_eV": -9.6, "upper_mark_eV": -6.2}, "Cl 3p": {"electrons_per_atom": 5.0, "centre_eV": -2.82, "lower_mark_eV": -6.2, "upper_mark_eV": -0.8}}, "shares_within_0.3_eV_of_the_valence_band_top_percent": {"C 2p": 56, "Cl 3p": 40, "O 2p": 4, "the rest": 1}, "shares_within_0.3_eV_of_the_conduction_band_bottom_percent": {"O 2p": 40, "C 2p": 30, "N 2p": 24, "Cl 3p": 3, "the rest": 3}, "shares_of_the_highest_filled_state_percent": {"C 2p": 51, "Cl 3p": 44, "O 2p": 4, "the rest": 1}, "shares_of_the_lowest_empty_state_percent": {"O 2p": 40, "C 2p": 32, "N 2p": 23, "Cl 3p": 2, "the rest": 3}}, "ground_state": {"method": "r²SCAN+rVV10", "program": "our DFT code", "energy_above_hull_meV_per_atom": 405, "magnetic_order": "none"}, "notes_on_the_results": {"notes": ["The remaining notes are on the crystal's structure and ground state.", "Its volume ends 6% smaller than in the measured structure from which it began. The calculation leaves out thermal and zero-point expansion."]}, "run_times": {"this_property": ["Our DFT code, r²SCAN+rVV10 single point with density of states (56 atoms, 48 k-points, 256-point k-mesh for the density of states): 4.6 min on 16 vCPUs (Intel Xeon)."]}}